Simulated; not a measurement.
{"formula": "Sr2CaTeO6", "space_group": "R-3", "property": "lattice thermal conductivity", "of": {"temperature_K": 600}, "method": {"name": "the phonons' Boltzmann equation with three-phonon, four-phonon and isotope scattering, and wave-like tunnelling between branches, on forces from r²SCAN", "program": "The DFT code, phono3py 4.13 and FourPhonon 1.3, with our own scripts for the force constants", "known_error": "In our tests near 300 K, some in PBEsol, crystals that were too anharmonic for this method or had imaginary modes came out at 0.3 to 4 times the measured value."}, "notes": ["The crystal is taken as perfectly ordered, and any mixing of its elements on one kind of site, as in a solid solution, would usually lower the conductivity, and greatly if their masses differ widely.", "Wavevectors q are in the reciprocal axes of the conventional cell.", "The values leave out spin–orbit coupling.", "The remaining notes are on the crystal's structure and ground state.", "The gap in r²SCAN is typically 20 to 30% too narrow, by our tests."], "caution": "Some of these results are doubtful; see the notes after them.", "structure": {"cell": {"a": 5.869, "c": 14.03}, "sites": [["Sr", "6c", 0, 0, 0.2542], ["Ca", "3a", 0, 0, 0], ["Te", "3b", 0, 0, 0.5], ["O", "18f", 0.0339, 0.4475, 0.2457]], "relaxed_in": "r²SCAN", "starting_structure": "a calculated one from the Open Quantum Materials Database"}, "values": {"conductivity_W_per_m_K": null}, "ground_state": {"method": "r²SCAN", "program": "dft", "energy_above_hull_meV_per_atom": 7, "magnetic_order": "none"}, "notes_on_the_results": {"notes": ["The conductivity isn't settled, since at 600 K the calculated widths of its phonons are on average 23.7% of their frequencies, counting none as over 100%, and we trust this perturbation theory only up to 8%. Without four-phonon scattering, whose calculated rates are unsure once they are so high, the mean width would be 9.5%. The fitted force constants give no imaginary phonon.", "The solution itself came to 0.79 W/(m K), as a mean over directions. That and the figures below may be far off, and count as no values. In our tests, crystals that were too anharmonic mostly came out at 0.4 to 0.9 times their measured conductivities, but CuI at 4 times. The force constants were fitted to the forces in 142 randomly displaced supercells, with Born charges found by perturbation theory with r²SCAN.", "By direction, the solution came to 0.82 W/(m K) in the plane of a and b, and 0.72 along c.", "The heat capacity is 2.77 MJ/(m³ K). In displacements as large as classical thermal motion's, the cubic forces are 20% of the harmonic ones. The strongest bonds set that figure, which says little of a loosely held atom. Over all the modes, most of which carry little heat, the phonons' widths are on average 23.7% of their frequencies, and would be 9.5% without four-phonon scattering. Four-phonon collisions make 44% of the scattering of those that carry the heat.", "Half of the heat is carried by phonons below 240 cm⁻¹, and nine tenths below 471, in a spectrum that reaches 748 and whose widest gap runs from 482 to 607. Half is carried by free paths of over 0.29 nm, in modes that hold 13% of the heat capacity. Half is carried by phonons that are faster than 1.4 km/s, and half by those that live longer than 0.22 ps. These medians follow whichever modes still carry the heat, so more scattering can raise them.", "By frequency, in steps of 100 cm⁻¹ from zero, the shares of the heat are 26, 22, 17, 8, 19, 0 and 5%, with 3% above 700. By branch, counted from the lowest at each wavevector, the first 6 carry 4, 10, 6, 4, 5 and 4%, and the other 24 together 68%.", "These are the 8 modes with the largest shares of the heat on this mesh of 1,215 wavevectors, each with its number of equivalent wavevectors, its frequency, speed and lifetime, and their joint share: branch 2 at q = (1/9, 0, 0), ×6, 23 cm⁻¹, 3.9 km/s, 0.90 ps, 2.2%; branch 2 at q = (1/9, 0, 1/5), ×6, 29 cm⁻¹, 3.5 km/s, 0.49 ps, 0.7%; branch 3 at q = (0, 0, 2/5), ×2, 57 cm⁻¹, 5.7 km/s, 0.68 ps, 0.7%; branch 3 at q = (0, 0, 1/5), ×2, 29 cm⁻¹, 6.0 km/s, 0.47 ps, 0.6%; branch 2 at q = (0, 1/9, 1/5), ×6, 23 cm⁻¹, 3.6 km/s, 0.31 ps, 0.5%; branch 2 at q = (1/9, 0, 2/5), ×6, 41 cm⁻¹, 3.5 km/s, 0.39 ps, 0.5%; branch 24 at q = (1/9, 0, 1/5), ×6, 471 cm⁻¹, 3.7 km/s, 0.36 ps, 0.4%; branch 24 at q = (0, 1/9, 1/5), ×6, 470 cm⁻¹, 3.7 km/s, 0.36 ps, 0.4%. The modes nearest Γ also stand for the longer waves that the mesh misses, so their shares, and those of the lowest frequencies, depend on the mesh. The four-phonon rates are sampled at random, so the lifetime and share of a mode that is scattered mostly that way can be far off.", "It would be 36% higher without four-phonon scattering, the same with one isotope of each element, and the same by relaxation times, which treat every collision as resisting the flow. Tunnelling between modes gives 76% of it, or 0.60 W/(m K), which is left out of the shares of the heat above. In grains of 100 nm, whose walls scatter every phonon, it is 0.79 W/(m K), or 100% as much. That includes 0.60 W/(m K) of tunnelling, which was calculated again with the walls' scattering added to the modes' widths. Of the heat in those grains, tunnelling aside, half is carried below 242 cm⁻¹ and nine tenths below 471, and the lowest three branches carry 19%. With tunnelling, the conductivity within such a grain is 0.82 W/(m K) along a, 0.82 along b and 0.72 along c. Tunnelling isn't calculated again for the mean values without four-phonon scattering and with one isotope of each element, but is held at 0.60 W/(m K).", "By the fitted force constants, the lowest optical mode at Γ is 44 cm⁻¹, with 80% of its kinetic energy on O and 20% on Sr; and the lowest mode of the waves that double the cell, at q = (0, 1/2, 1), is 57 cm⁻¹, with 62% of its kinetic energy on Sr and 38% on O. A mode can be low because its atoms are heavy, so these shares needn't show which atom is held most loosely.", "At 600 K its phonons are strongly damped. Heat then also shifts their frequencies, which is left out, and can change the value by a third or more.", "A separate calculation of its harmonic spectrum, by frozen waves, found no imaginary mode at its own wavevectors.", "The remaining notes are on the crystal's structure and ground state.", "The crystal lies 7 meV per atom above another structure of this formula, a measured one (COD 1536761) in space group P2_1/c."]}, "run_times": {"this_property": ["Drawing of randomly displaced supercells: 1 s on 4 vCPUs (Intel Xeon).", "r²SCAN single point, 98 runs: from 11 s (30 atoms, 9 k-points) to 32 s (40 atoms, 12 k-points) on 4 vCPUs (AMD EPYC), summing to 31 min.", "r²SCAN single point, 48 runs (50 atoms): from 7 s (2×2×2 k-mesh) to 12 s (9 k-points) on 16 vCPUs, summing to 7.2 min.", "r²SCAN DFPT permittivity and Born charges with their ground state (10 atoms, 4×4×4 k-mesh, further k-points of its own for the field's response): 9 s on 16 vCPUs (AMD EPYC).", "phono3py and FourPhonon, phonon Boltzmann transport with three-phonon scattering and randomly sampled four-phonon processes, after a fit of force constants to given forces (10 atoms, 1,215 three-phonon q-points): 6.7 min on 16 vCPUs (AMD EPYC).", "Together these used 5.8 vCPU-hours."]}}